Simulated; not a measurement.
{"material": "ZrB₂ on c-BN(001)", "family": "contacts to nitride semiconductors", "design": {"semiconductor": "c-BN", "face": "(001)", "contact": "ZrB2"}, "name": "ZrB₂ on c-BN(001)", "semiconductor": "c-BN", "semiconductor_face": "(001)", "contact": "ZrB2", "contact_structure": "AlB₂ type", "contact_space_group": "P6/mmm", "spin": "none, so any magnetic order is left out", "terminating_element": null, "segregated_element": null, "method": "Periodic cells of alternating semiconductor and contact, each with two interfaces and its own orientation of the contact, which takes the strain. The learned potential PET-MAD chose each cell's endings and arrangement. Our DFT code then relaxed all but the semiconductor's middle in r²SCAN (PAW, 480 eV). A barrier joins r²SCAN's Fermi level to the bulk's HSE06 band edges through the electrostatic potential in that middle, with spin–orbit coupling in the valence edge. It and the interface energy are means of the cell's two interfaces. The interface energy is against the bulk semiconductor and the strained contact, whose strain energy is the learned potential's, at the chemical potentials given, which are in the middle of any range that is left free, and against the pure element for any added atoms. That with no reservoir has each cell at the potentials that favour it least, of those that the two crystals allow. A relaxation has settled once its forces are under 0.12 eV/Å and the next step promises under 0.03 eV, or once they are under 0.35 eV/Å and two steps have gained under 0.03 eV.", "check_against_measurements": {"summary": "This method failed its comparison with measurements on such contacts. Against published electron barriers of 13 contacts on GaN and AlN, it was 1.16 eV off (root mean square), though studies of n-type and p-type layers differ by more than that among themselves. Within one study, the difference between two contacts was 1.00 eV off, which is worse than the 0.42 eV of predicting none. AlGaN₂, BN, most compounds and interface energies are unchecked. That comparison came before the search was made to favour stoichiometric faces, and a rerun of most of its cases was still worse than predicting none. The calculated gaps of GaN and AlN are 3.15 and 5.61 eV, against a measured 3.43 (Liu et al., MRS Proceedings) and 6.02 (Physical Review B 82, 075208, 2010). So these values are this method's, and aren't known to be a real contact's.", "properties": {}}, "notes": ["with one cell, the barrier is that of the arrangement found, and another search could give a different one", "every interface is clean and at 0 K; the search lets the outer 3 to 4 Å of each crystal mix, which for a reactive metal can take up most or all of the contact, as that may be only 11 Å thick", "the search is short and can miss the lowest arrangement, and the barriers have no image lowering or band bending", "the k-mesh is shifted to leave out the zone's centre, so states at a band's very edge aren't sampled; a negative barrier means that the Fermi level lies in the band, and its size is rough", "VASP supplied the band edges' small steps from the k-mesh to the true extrema, and the spin–orbit shift", "in choosing the cells, any more or less N than a stoichiometric face has was priced at whichever end of the semiconductor's range of chemical potentials favours it least"], "electron_barrier_eV": 3.25, "hole_barrier_eV": 2.54, "hse06_band_gap_eV": 5.78, "interface_energy_J_per_m2": 4.0, "interface_energy_with_no_reservoir_J_per_m2": 5.97, "values_are": "means over the cells", "cells_without_a_result": 0, "barrier_standard_error_eV": 0.48, "barrier_standard_error_is": "from the difference between a cell's two interfaces", "chemical_potentials_against_the_elements_eV": {"B": -0.8, "N": -1.84, "Zr": -1.6}, "cells": [{"contact_face": "(0001)", "contact_strains_percent": [-3.2, -6.9], "area_angstrom2": 39.2, "formula": "B84N56Zr20", "electron_barrier_eV": 3.25, "hole_barrier_eV": 2.54, "interface_energy_J_per_m2": 4.0, "rough_electron_barriers_at_the_semiconductors_upper_and_lower_faces_from_the_field_in_its_middle_eV": [2.77, 3.72], "k_mesh": [6, 4, 1], "largest_force_eV_per_angstrom": 0.28, "relaxation_settled": true, "thickest_mixed_layer_angstrom": 0.0, "contact_atoms": 50, "contact_atoms_over_3.6_angstrom_from_the_semiconductors": 29, "structure_from_the_learned_potential": {"lattice_angstrom": [[-5.11, 0.0, 0.0], [-2.555, -7.665, 0.0], [0.791, 1.579, 30.352]], "species": ["B", "B", "B", "B", "B", "B", "B", "B", "B", "B", "Zr", "Zr", "Zr", "Zr", "Zr", "N", "N", "N", "N", "B", "B", "B", "B", "B", "B", "N", "N", "N", "N", "N", "N", "B", "B", "B", "B", "B", "B", "N", "N", "N", "N", "N", "N", "B", "B", "B", "B", "B", "B", "N", "N", "N", "N", "N", "N", "B", "B", "B", "B", "B", "B", "N", "N", "N", "N", "N", "N", "B", "B", "B", "B", "B", "B", "N", "N", "N", "N", "N", "N", "B", "B", "B", "B", "B", "B", "N", "N", "N", "N", "N", "N", "B", "B", "B", "B", "B", "B", "N", "N", "N", "N", "N", "N", "B", "B", "B", "B", "B", "B", "N", "N", "N", "N", "N", "N", "B", "B", "B", "B", "B", "B", "N", "N", "N", "N", "Zr", "Zr", "Zr", "Zr", "Zr", "B", "B", "B", "B", "B", "B", "B", "B", "B", "B", "Zr", "Zr", "Zr", "Zr", "Zr", "B", "B", "B", "B", "B", "B", "B", "B", "B", "B", "Zr", "Zr", "Zr", "Zr", "Zr"], "cartesian_positions_angstrom": [[-3.397, -0.252, -11.512], [-4.265, -4.847, -11.51], [-5.948, -4.847, -11.507], [-1.715, -0.253, -11.508], [-6.798, -6.382, -11.482], [-3.414, -3.304, -11.485], [-4.251, -1.793, -11.484], [-3.422, -6.382, -11.482], [-1.692, -3.306, -11.482], [-0.863, -1.794, -11.482], [-5.114, -0.292, -9.795], [-2.548, -4.805, -9.793], [-2.571, -1.695, -9.624], [-5.093, -3.402, -9.628], [-5.108, -6.382, -9.598], [-3.885, -5.004, -8.137], [-3.777, -0.099, -8.138], [-1.327, -0.124, -8.132], [-6.334, -4.981, -8.13], [-5.103, -0.033, -7.277], [-2.557, -5.075, -7.278], [-5.106, -5.068, -7.244], [-2.555, -0.037, -7.245], [-2.951, -2.556, -6.998], [-4.706, -2.551, -6.996], [-2.551, -6.386, -6.379], [-5.105, -6.386, -6.337], [-5.11, -1.284, -6.311], [-2.549, -3.827, -6.31], [-2.548, -1.288, -6.281], [-5.114, -3.814, -6.281], [-3.827, -6.391, -5.436], [-6.382, -6.384, -5.436], [-1.271, -1.293, -5.405], [-1.277, -3.816, -5.401], [-3.83, -3.85, -5.362], [-3.829, -1.261, -5.359], [-3.827, -7.665, -4.522], [-6.388, -5.111, -4.522], [-3.824, -5.124, -4.508], [-6.388, -7.651, -4.508], [-1.276, -2.553, -4.5], [-3.83, -2.557, -4.487], [-5.108, -5.112, -3.61], [-5.112, -2.555, -3.593], [-2.548, -5.112, -3.606], [-2.548, -2.554, -3.592], [-2.549, 0.002, -3.61], [0.001, 0.002, -3.608], [-5.11, -3.832, -2.71], [-5.11, -1.278, -2.71], [-2.555, -3.832, -2.71], [-2.555, -1.278, -2.71], [-5.11, -6.387, -2.71], [-2.555, -6.387, -2.71], [-3.832, -6.387, -1.807], [-3.832, -3.832, -1.807], [-6.387, -6.387, -1.807], [-1.278, -3.832, -1.807], [-1.278, -1.278, -1.807], [-3.832, -1.278, -1.807], [-3.832, -5.11, -0.903], [-3.832, -2.555, -0.903], [-6.387, -5.11, -0.903], [-1.278, -2.555, -0.903], [-1.278, 0.0, -0.903], [-3.832, 0.0, -0.903], [0.0, 0.0, 0.0], [-2.555, -5.11, 0.0], [-2.555, 0.0, 0.0], [-5.11, -5.11, 0.0], [-5.11, -2.555, 0.0], [-2.555, -2.555, 0.0], [-2.555, -6.387, 0.903], [-2.555, -3.832, 0.903], [-5.11, -6.387, 0.903], [-5.11, -3.832, 0.903], [-5.11, -1.278, 0.903], [-2.555, -1.278, 0.903], [-3.832, -1.278, 1.807], [-6.387, -6.387, 1.807], [-1.278, -1.278, 1.807], [-3.832, -6.387, 1.807], [-3.832, -3.832, 1.807], [-1.278, -3.832, 1.807], [-3.832, 0.0, 2.71], [-6.387, -5.11, 2.71], [-1.278, 0.0, 2.71], [-3.832, -5.11, 2.71], [-3.832, -2.555, 2.71], [-1.278, -2.555, 2.71], [-2.554, -2.553, 3.592], [-2.556, 0.007, 3.6], [-5.11, -2.554, 3.601], [0.002, 0.008, 3.599], [-2.554, -5.117, 3.596], [-5.109, -5.109, 3.609], [-2.553, -1.262, 4.496], [-2.554, -3.84, 4.493], [-5.105, -3.833, 4.505], [-5.107, -1.265, 4.506], [-2.551, -6.392, 4.533], [-5.111, -6.399, 4.548], [-3.83, -3.832, 5.374], [-3.827, -1.256, 5.373], [-1.277, -1.251, 5.375], [-1.273, -3.827, 5.374], [-3.817, -6.402, 5.437], [-6.4, -6.4, 5.44], [-3.81, -2.557, 6.263], [-1.289, -2.542, 6.263], [-3.836, -5.099, 6.326], [-6.388, -5.094, 6.333], [-1.267, -0.03, 6.374], [-3.839, -0.034, 6.371], [-2.552, -2.312, 7.027], [-2.563, -5.047, 7.107], [-5.105, -2.424, 7.18], [-5.11, -7.612, 7.256], [-5.115, -5.05, 7.291], [-5.101, -0.434, 7.296], [-5.153, -3.591, 8.148], [-2.572, -1.459, 8.159], [-5.146, -6.355, 8.174], [-2.588, -4.802, 8.457], [-4.34, -1.737, 9.579], [-1.75, -3.261, 9.695], [-6.861, -6.356, 9.714], [-1.742, -0.184, 9.724], [-4.317, -4.818, 9.751], [-2.622, -1.739, 11.486], [-3.473, -3.26, 11.488], [-5.176, -3.261, 11.491], [-5.166, -0.218, 11.499], [-3.464, -0.222, 11.5], [-0.907, -1.739, 11.499], [-6.032, -4.805, 11.504], [-2.617, -4.802, 11.516], [-5.176, -6.346, 11.517], [-3.46, -6.34, 11.519], [-4.322, -4.803, 13.334], [-1.767, -3.269, 13.333], [-4.32, -1.74, 13.342], [-1.764, -0.21, 13.334], [-6.874, -6.34, 13.335], [-5.175, -3.272, 15.179], [-2.618, -1.74, 15.18], [-5.173, -0.205, 15.179], [-5.174, -6.338, 15.18], [-2.618, -4.805, 15.18], [-3.465, -3.272, 15.18], [-0.911, -1.74, 15.181], [-3.466, -0.205, 15.179], [-3.465, -6.338, 15.18], [-6.023, -4.805, 15.18], [-4.319, -4.804, 17.016], [-1.764, -3.269, 17.036], [-4.319, -1.736, 17.017], [-1.765, -0.206, 17.018], [-6.875, -6.338, 17.036]]}, "structure_relaxed_in_r2scan": {"lattice_angstrom": [[-5.11, 0.0, 0.0], [-2.555, -7.665, 0.0], [0.804, 1.596, 30.27]], "species": ["B", "B", "B", "B", "B", "B", "B", "B", "B", "B", "Zr", "Zr", "Zr", "Zr", "Zr", "N", "N", "N", "N", "B", "B", "B", "B", "B", "B", "N", "N", "N", "N", "N", "N", "B", "B", "B", "B", "B", "B", "N", "N", "N", "N", "N", "N", "B", "B", "B", "B", "B", "B", "N", "N", "N", "N", "N", "N", "B", "B", "B", "B", "B", "B", "N", "N", "N", "N", "N", "N", "B", "B", "B", "B", "B", "B", "N", "N", "N", "N", "N", "N", "B", "B", "B", "B", "B", "B", "N", "N", "N", "N", "N", "N", "B", "B", "B", "B", "B", "B", "N", "N", "N", "N", "N", "N", "B", "B", "B", "B", "B", "B", "N", "N", "N", "N", "N", "N", "B", "B", "B", "B", "B", "B", "N", "N", "N", "N", "Zr", "Zr", "Zr", "Zr", "Zr", "B", "B", "B", "B", "B", "B", "B", "B", "B", "B", "Zr", "Zr", "Zr", "Zr", "Zr", "B", "B", "B", "B", "B", "B", "B", "B", "B", "B", "Zr", "Zr", "Zr", "Zr", "Zr"], "cartesian_positions_angstrom": [[-3.4, -0.264, -11.475], [-4.269, -4.855, -11.475], [-5.956, -4.855, -11.475], [-1.713, -0.264, -11.474], [-6.798, -6.392, -11.466], [-3.418, -3.314, -11.441], [-4.251, -1.805, -11.44], [-3.426, -6.392, -11.467], [-1.696, -3.316, -11.441], [-0.862, -1.804, -11.441], [-5.112, -0.286, -9.777], [-2.557, -4.832, -9.777], [-2.559, -1.73, -9.568], [-5.11, -3.39, -9.567], [-5.113, -6.392, -9.609], [-3.882, -5.014, -8.135], [-3.787, -0.104, -8.135], [-1.325, -0.105, -8.134], [-6.343, -5.013, -8.134], [-5.112, -0.036, -7.266], [-2.557, -5.086, -7.266], [-5.112, -5.075, -7.24], [-2.556, -0.044, -7.24], [-2.557, -2.56, -7.168], [-5.109, -2.56, -7.169], [-2.558, -6.394, -6.364], [-5.112, -6.392, -6.33], [-5.11, -1.306, -6.324], [-2.559, -3.816, -6.324], [-2.557, -1.311, -6.287], [-5.113, -3.807, -6.288], [-3.837, -6.391, -5.447], [-6.387, -6.389, -5.448], [-1.28, -1.29, -5.405], [-1.279, -3.828, -5.404], [-3.837, -3.824, -5.401], [-3.833, -1.289, -5.401], [-3.831, -7.671, -4.523], [-6.392, -5.112, -4.52], [-3.829, -5.112, -4.52], [-6.392, -7.667, -4.519], [-1.28, -2.558, -4.502], [-3.835, -2.557, -4.496], [-5.111, -5.113, -3.622], [-5.114, -2.556, -3.606], [-2.555, -5.112, -3.62], [-2.556, -2.554, -3.606], [-2.555, 0.003, -3.622], [-0.004, 0.002, -3.621], [-5.11, -3.832, -2.71], [-5.11, -1.278, -2.71], [-2.555, -3.832, -2.71], [-2.555, -1.278, -2.71], [-5.11, -6.387, -2.71], [-2.555, -6.387, -2.71], [-3.832, -6.387, -1.807], [-3.832, -3.832, -1.807], [-6.387, -6.387, -1.807], [-1.278, -3.832, -1.807], [-1.278, -1.278, -1.807], [-3.832, -1.278, -1.807], [-3.832, -5.11, -0.903], [-3.832, -2.555, -0.903], [-6.387, -5.11, -0.903], [-1.278, -2.555, -0.903], [-1.278, 0.0, -0.903], [-3.832, 0.0, -0.903], [0.0, 0.0, 0.0], [-2.555, -5.11, 0.0], [-2.555, 0.0, 0.0], [-5.11, -5.11, 0.0], [-5.11, -2.555, 0.0], [-2.555, -2.555, 0.0], [-2.555, -6.387, 0.903], [-2.555, -3.832, 0.903], [-5.11, -6.387, 0.903], [-5.11, -3.832, 0.903], [-5.11, -1.278, 0.903], [-2.555, -1.278, 0.903], [-3.832, -1.278, 1.807], [-6.387, -6.387, 1.807], [-1.278, -1.278, 1.807], [-3.832, -6.387, 1.807], [-3.832, -3.832, 1.807], [-1.278, -3.832, 1.807], [-3.832, 0.0, 2.71], [-6.387, -5.11, 2.71], [-1.278, 0.0, 2.71], [-3.832, -5.11, 2.71], [-3.832, -2.555, 2.71], [-1.278, -2.555, 2.71], [-2.555, -2.553, 3.602], [-2.556, 0.006, 3.61], [-5.11, -2.547, 3.603], [0.0, 0.0, 3.611], [-2.554, -5.117, 3.614], [-5.11, -5.11, 3.618], [-2.556, -1.265, 4.497], [-2.552, -3.836, 4.502], [-5.108, -3.824, 4.507], [-5.108, -1.27, 4.515], [-2.557, -6.397, 4.534], [-5.109, -6.396, 4.538], [-3.83, -3.833, 5.393], [-3.824, -1.25, 5.396], [-1.284, -1.245, 5.394], [-1.275, -3.828, 5.395], [-3.826, -6.404, 5.455], [-6.396, -6.401, 5.448], [-3.811, -2.56, 6.273], [-1.285, -2.54, 6.273], [-3.836, -5.099, 6.332], [-6.389, -5.092, 6.331], [-1.27, -0.026, 6.379], [-3.845, -0.021, 6.374], [-2.551, -2.311, 7.038], [-2.56, -5.056, 7.119], [-5.102, -2.445, 7.18], [-5.121, -7.624, 7.263], [-5.123, -5.056, 7.3], [-5.101, -0.369, 7.32], [-5.145, -3.598, 8.157], [-2.583, -1.433, 8.149], [-5.149, -6.355, 8.179], [-2.577, -4.771, 8.455], [-4.327, -1.742, 9.587], [-1.735, -3.261, 9.724], [-6.842, -6.325, 9.727], [-1.727, -0.183, 9.732], [-4.294, -4.809, 9.771], [-2.607, -1.728, 11.491], [-3.458, -3.25, 11.485], [-5.162, -3.255, 11.504], [-5.15, -0.204, 11.495], [-3.453, -0.212, 11.475], [-0.892, -1.729, 11.479], [-6.016, -4.794, 11.503], [-2.606, -4.792, 11.529], [-5.16, -6.335, 11.524], [-3.445, -6.331, 11.507], [-4.309, -4.79, 13.328], [-1.753, -3.261, 13.321], [-4.307, -1.73, 13.328], [-1.752, -0.2, 13.314], [-6.861, -6.335, 13.329], [-5.162, -3.262, 15.156], [-2.606, -1.73, 15.157], [-5.162, -0.196, 15.156], [-5.161, -6.329, 15.156], [-2.606, -4.797, 15.155], [-3.454, -3.264, 15.155], [-0.899, -1.731, 15.155], [-3.453, -0.198, 15.154], [-3.454, -6.331, 15.155], [-6.011, -4.796, 15.151], [-4.308, -4.796, 16.979], [-1.754, -3.259, 16.99], [-4.307, -1.732, 16.987], [-1.753, -0.196, 16.99], [-6.862, -6.334, 16.99]]}}], "notes_on_the_results": {"notes": ["the search could add or remove atoms at the chemical potentials given, as if from a reservoir, and the interface energy includes what that gained; had the two crystals been their only source, with pure elements left over, the same cells would give 5.97 J/m², or less if those elements reacted in turn"]}, "run_times": ["structure search with the learned potential PET-MAD (160 atoms): 1,364 s on 16 vCPUs (AMD EPYC).", "r²SCAN relaxation in our DFT code (160 atoms): 389 s on 16 vCPUs (Intel Xeon).", "r²SCAN single point in our DFT code (160 atoms): 775 s on 16 vCPUs (Intel Xeon)."]}